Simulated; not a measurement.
{"formula": "Ca2LaMoO6", "space_group": "P-1", "property": "relaxed structure and formation energy", "method": {"name": "r²SCAN+U (U = 2.7 eV on Mo)", "program": "dft", "known_error": "On oxides and halides with a U in our tests, it missed measured formation enthalpies by 0.03 eV per atom and volumes by 1% on average. Its competing phases and elements may have used any of our builds. Put on one zero, their energies agreed within 0.13 meV per atom in nine of ten, but about one magnetic run in fifty ended in another state."}, "notes": ["A learned potential took the relaxation's first steps, and DFT finished it. No distortion of lower symmetry was looked for, except any that an order of spins or orbitals brings, so the crystal may be unstable against one.", "The hull is built from a list of measured and predicted phases of these elements, in the same method. Most of those were relaxed by a learned potential and then loosely by DFT, which in a few left the potential's cell as it was.", "The energies of the metals with a U, and of O₂, F₂ and Cl₂, each have a shift that is fitted to measured formation enthalpies.", "A label such as O1 counts that element's sites, in the structure's order.", "The formation energy is relative to fcc Ca, double hcp La, Mo's fitted energy and O₂'s fitted energy.", "Our list of phases has no other structure of this formula, so none was compared.", "Its gap is called direct or indirect in the zone of the magnetic cell, which is twice as large as the crystal's primitive cell and folds its bands.", "The gap in r²SCAN+U may be too narrow, but a U on Mo or W can also open a gap in a crystal that is really a metal.", "r²SCAN+U can choose the wrong magnetic order, or give one to a crystal that really has none.", "A U can give moments to a compound with one d electron that really has none, as it does the metal SrVO₃, and VO₂, whose ions really pair."], "caution": "Some of these results are doubtful; see the notes after them.", "values": {"formation_energy_eV_per_atom": -2.975, "energy_above_hull_meV_per_atom": 96, "band_gap_eV": 1.36, "gap_is_direct": false, "least_direct_gap_eV": 1.42, "density_g_per_cm3": 4.54, "volume_Å3_per_atom": 15.03, "magnetic_order": "antiferromagnetic", "kind_of_order_is_decided_in_this_method": true, "net_moment_μB_per_formula_unit": 0.0, "dimensions_of_bonding": 3, "is_polar": false, "nearest_neighbours_Å": {"Mo–O": 1.92, "Ca–O": 2.28, "La–O": 2.4}, "neighbours": {"Ca": "6 O at 2.28 to 2.50 Å", "La": "6 O (4 at 2.40 and 2 at 2.47 Å) [LaO₆ octahedron, angles 78 to 102°]", "Mo": "6 O (2 at 1.92 and 4 at 2.03 Å) [MoO₆ octahedron, angles 87 to 93°]", "O1": "1 Mo at 2.03 Å, 2 Ca at 2.28 and 2.41 Å and 1 La at 2.40 Å", "O2": "1 Mo at 1.92 Å, 2 Ca at 2.32 and 2.50 Å and 1 La at 2.47 Å", "O3": "1 Mo at 2.03 Å, 2 Ca at 2.29 and 2.43 Å and 1 La at 2.40 Å"}, "shortest_distances_of_other_pairs_Å": {"Ca–Mo": 3.29, "Ca–La": 3.34, "Ca–Ca": 3.39}, "lowest_mixture_of_other_formulas": [{"formula": "Ca3MoO6", "space_group": "R-3", "share_of_atoms": 0.5, "formation_energy_eV_per_atom": -2.917, "structure_is_from": "Alexandria"}, {"formula": "La5Mo2O12", "space_group": "C2", "share_of_atoms": 0.317, "formation_energy_eV_per_atom": -3.273, "structure_is_by_analogy": true}, {"formula": "CaO", "space_group": "Fm-3m", "share_of_atoms": 0.1, "formation_energy_eV_per_atom": -3.293, "structure_is_from": "the Materials Project"}, {"formula": "LaMoO3", "space_group": "Pnma", "share_of_atoms": 0.083, "formation_energy_eV_per_atom": -2.956, "structure_is_by_analogy": true}], "energy_above_that_mixture_meV_per_atom": 96}, "structure": {"cell": {"a": 5.597, "b": 5.608, "c": 6.354, "alpha": 90.33, "beta": 115.72, "gamma": 119.41}, "sites": [["Ca", "2i", 0.4031, 0.1967, 0.6074], ["La", "1a", 0, 0, 0], ["Mo", "1g", 0, 0.5, 0.5], ["O", "2i", 0.0684, 0.2339, 0.6974], ["O", "2i", 0.1265, 0.3834, 0.3039], ["O", "2i", 0.4603, 0.8278, 0.7032]], "relaxed_in": "r²SCAN+U (U = 2.7 eV on Mo)", "before_relaxation": {"source": "a calculated one from the Alexandria database", "space_group": "P-1", "cell": {"a": 5.658, "b": 5.677, "c": 6.385, "alpha": 90.28, "beta": 115.92, "gamma": 119.5}, "sites": [["Ca", "2i", 0.4043, 0.1972, 0.6093], ["La", "1a", 0, 0, 0], ["Mo", "1g", 0, 0.5, 0.5], ["O", "2i", 0.0706, 0.2337, 0.7], ["O", "2i", 0.127, 0.382, 0.3011], ["O", "2i", 0.4633, 0.8306, 0.705]]}}, "notes_on_the_results": {"notes": ["Through its 6 O, Ca shares a face with 1 La, edges with 3 Ca and 3 Mo, and corners with 3 La. Through its 6 O, La shares faces with 2 Ca, and corners with 6 Ca and 6 Mo. Through its 6 O, Mo shares edges with 6 Ca, and corners with 6 La.", "Occupations of the d shells' natural orbitals, out of 1 for each spin, with U = 2.7 eV on Mo: Mo, majority 0.97, 0.41, 0.38, 0.33, 0.32 and minority 0.39, 0.38, 0.29, 0.28, 0.22.", "The electrons with a U may settle in several states, and this is the lowest that a search found in this cell."]}, "run_times": {"relaxation_and_ground_state": ["The learned potential PET-MAD, first guess at the structure, which DFT may not use (10 atoms): 17 s on 4 vCPUs (AMD EPYC).", "r²SCAN+U single point, 9 runs: from 9 s (10 atoms, 60 k-points, light settings) to 19 s (20 atoms, 18 k-points, spin-polarised, light settings) on 4 vCPUs (AMD EPYC), summing to 2.1 min.", "r²SCAN+U single point, 8 runs (20 atoms, spin-polarised): from 7 s (32 k-points, light settings) to 23 s (162 k-points) on 16 vCPUs (AMD EPYC), summing to 85 s.", "r²SCAN+U search for the lowest filling of the orbitals, 2 runs (spin-polarised, light settings): 13 s (20 atoms, 12 k-points) and 88 s (10 atoms, 3×3×3 k-mesh) on 4 vCPUs (AMD EPYC).", "r²SCAN+U relaxation, 3 runs (10 atoms, spin-polarised): from 17 s (60 k-points, 9 steps) to 22 s (294 k-points, 2 steps) on 16 vCPUs (AMD EPYC), summing to 59 s.", "r²SCAN+U single point with band energies, 3 runs (20 atoms, 162 k-points, spin-polarised): from 27 s (bands at 15 k-points) to 45 s (bands at 102 k-points) on 16 vCPUs (AMD EPYC), summing to 1.7 min.", "Together these used 82 vCPU-minutes."]}}